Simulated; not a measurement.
{"step": "AlH3(N(CH3)3)* → AlH3* + N(CH3)3*", "covered_by": "Al*, 12 in the cell, or 12.8 a nm²", "face": "NiAl(110)", "about": "Part of a network of reactions for the thermal atomic layer deposition of NiAl on itself. The slab was cut from the crystal at rev-vdW-DF2's lattice (a = 2.881 Å), and is 6.2 Å thick, with its lowest 50% of atoms held and Al and Ni outermost. In rev-vdW-DF2 it had the lowest surface energy of 8 endings of 5 low-index faces that aren't polar, each in its smallest cell, at chemical potentials midway between those of the film's equilibria with its two neighbouring solids. In rev-vdW-DF2's tests of this slab with Cl, CO and an adatom, a finer k-mesh than the energies' moved an energy of adsorption by up to 0.02 eV (1.2%), a wider cell (where the site was the same) by 0.01 eV (1.1%), and more held layers by 0.04 eV (2.9%), where the percentages are of those energies' mean size.", "method": "Plane-wave PAW DFT in our DFT code. rev-vdW-DF2 made the structures and vibrations, from starts that learned potentials proposed, and r²SCAN+rVV10, optB88-vdW and RPBE are single points on those structures. optB88-vdW is close kin to rev-vdW-DF2, so their agreement shows little. RPBE has no dispersion, so it binds large fragments too weakly, to the slab and to each other. A star marks what is adsorbed. Energies are electronic, with no zero-point energy unless they say so. PET-MAD ran with D3 dispersion. The slab is Al32Ni32, with its lowest 32 atoms held, in a cell of 0.94 nm² by 27.5 Å, with a dipole correction. Its k-mesh is 2×2 shifted for structures and 3×3 for energies, which are extrapolated from a Gaussian smearing of 0.2 eV. Each energy had a search for lower electronic states. rev-vdW-DF2's also tested for a magnet, and the other methods have spin only where it found one. In a bond or a structure the slab's atoms are marked (s) and the layer's (l), and z is from the slab's highest atom under the layer alone. Atoms count as bonded within 1.22 times the sum of their covalent radii plus 0.1 Å, and hollows of different stacking aren't told apart. Wavenumbers are with the slab held still, so by the reduced mass the stretch of a bond to one of its atoms is too low, by up to about half where that atom is much the lighter. The layer is held still too, so the stretch of a heavy atom's bond to one of its light atoms can be several times too low. The layer serves as the surface. Its atoms stay near their places in the lowest arrangement found in which all touch the slab, and none of the slab's moves by over about 1.8 Å. Each energy is taken against that layer alone. Whatever the equation names is added to the whole layer. Whether such a layer would form, or last at a process's temperature, isn't tested here. Each reactant and product is at its lowest found, in a cell of its own with the whole layer.", "the_layer_alone_in_rev-vdW-DF2": {"copies_by_their_bonds": {"Al to 2 Al and 2 Ni": 8, "Al to 2 Al": 4}, "contacts_of_bonding_length_between_copies": {"Al–Al": 24}}, "search": "The learned potential PET-MAD began 36 scans and 80 guesses with the bonds half made, and refined the lowest. DFT tried 1 of its lowest paths, and a lower one may exist. Moves between sites are taken to be faster than the step.", "known_errors": ["Against 15 barriers of small molecules on Ru, Rh, Ir and NiAl, derived from measurements (three are those of functionals that match molecular beams, one of them RPBE), the mean absolute error was 0.41 eV (46% of the mean size) in rev-vdW-DF2, 0.50 (55%) in r²SCAN+rVV10, 0.35 (39%) in optB88-vdW and 0.16 (18%) in RPBE. On average rev-vdW-DF2 put the 7 from the gas 0.56 eV (77%) too low, the 5 splittings on the surface 0.29 eV (31%) too low and the 3 recombinations 0.28 eV (22%) too high. In rev-vdW-DF2, 29 differences between them of over 0.2 eV (0.87 on average) were 58% off, and 86% had the right sign. So rev-vdW-DF2 missed our pass mark (0.2 eV and 25%, with differences under 50% off and 85% right in sign). RPBE met it. Trends between faces are barely tested. No measured case had a halogen, a precursor or a large ligand, or was on Mo or a silicide.", "In all 26 whole reactions that were checked against tabulated enthalpies (of metal halides, carbonyls and RuO₄), all four methods put the way from the gaseous precursor to the film too far uphill, by a mean 1.6 to 1.9 eV a molecule (47% to 57% of the mean size). Their spread doesn't show this error, and how it's shared among the steps is unknown.", "That check is of clean faces. Among spectators only two values were checked, water's binding among O on Ru and CO's barrier to burning among O on Rh (with 0.44 of a layer, against the measured 0.5), and the mean absolute error was 0.18 eV (20% of the mean size) in rev-vdW-DF2, 0.33 (37%) in r²SCAN+rVV10, 0.18 (21%) in optB88-vdW and 0.27 (30%) in RPBE. These are too few for a pass.", "A lower arrangement may exist. A fragment that is no step's reactant has seldom had such a start.", "It found one for 1 of the 2 that had none.", "In 14 random cases with no spin in the narrower cells, VASP's r²SCAN+rVV10 gave the saddles' heights over their two ends within 0.008 eV of this program's on average (1.0% of their mean size), and 0.04 eV at worst."], "outcome": "On the lowest proposed path DFT couldn't converge this step's saddle, so the barrier is only an estimate, which may be too high or too low. The top is no stationary point: DFT relaxed it with its reacting coordinates held where PET-MAD's path was highest, and with springs on any other bond within the adsorbate that was about to part. Its distances from the slab were held too, as a first relaxation slid away from that point or was otherwise unsound. ", "in_rev-vdW-DF2": {"apart": {"AlH3(N(CH3)3)*": "Al to 4 Al; H to 1 Al (×2)"}, "at_the_top": {"bonds_to_the_slab_Å": {"Al1–Al(l)": [2.6, 2.78, 2.79], "H15–Al(l)": [1.79], "H16–Al(l)": [1.79]}, "own_bonds_Å": {"C2–N6": 1.45, "N6–C7": 1.45, "N6–C11": 1.45, "Al1–H15": 1.74, "Al1–H16": 1.74, "Al1–H17": 1.59}, "bader_charge_e": "not given, as its basins were doubtful", "work_function_eV": {"the_layer_alone": 4.4, "with_it": 4.25}, "wavenumbers_cm-1": "21i 30 39 40 48 62 105 160 239 254 266 269 345 386 412 414 420 551 561 820 1031 1034 1036 1082 1085 1142 1163 1178 1251 1262 1264 1295 1388 1392 1421 1428 1429 1433 1444 1455 1458 1860 2801 2806 2820 2952 2964 2967 2996 3009 3012", "structure_Å": "Al1 0.00 0.00 4.50; C2 -0.77 -2.79 7.76; H3 -0.57 -1.83 8.26; H4 0.17 -3.15 7.32; H5 -1.10 -3.52 8.53; N6 -1.77 -2.61 6.71; C7 -3.00 -2.05 7.23; H8 -3.51 -2.73 7.96; H9 -2.81 -1.09 7.73; H10 -3.70 -1.87 6.40; C11 -2.00 -3.84 5.98; H12 -2.72 -3.66 5.17; H13 -1.06 -4.20 5.53; H14 -2.41 -4.65 6.63; H15 0.58 -1.64 4.67; H16 -1.73 0.00 4.68; H17 0.64 0.89 5.65; Al(l) -2.33 0.20 3.01; Al(l) 0.97 -2.13 2.99; Al(l) 0.16 0.23 1.91"}}, "notes": ["The clean face's top is no saddle."], "run_times": ["a search for a fragment's layers with the learned potential PET-MAD (84 atoms): 852 s on 16 vCPUs (AMD EPYC).", "anneals by molecular dynamics, and relaxations with a learned potential, and not DFT (76 atoms): 113 s on one shared H100.", "relaxations with a learned potential, and not DFT (76 atoms): 1 s on one shared H100.", "rev-vdW-DF2 relaxation of a slab in our DFT code, 5 runs (76 atoms): 21 to 141 s each on 16 vCPUs (AMD EPYC, Intel Xeon).", "rev-vdW-DF2 single point on a slab in our DFT code, with a search for lower electronic states, 4 runs (76 to 93 atoms): 25 to 753 s each on 16 vCPUs (AMD EPYC, Intel Xeon).", "a search for a fragment's poses with the learned potential PET-MAD (93 atoms): 1,294 s on 16 vCPUs (Intel Xeon).", "a search for a step's saddles with the learned potential PET-MAD (93 atoms): 2,607 s on 16 vCPUs (Intel Xeon).", "rev-vdW-DF2 search for a saddle and its ends in our DFT code, with the learned potential PET-MAD choosing the steps (93 atoms): 946 s on 16 vCPUs (Intel Xeon).", "r²SCAN+rVV10 single point on a slab in our DFT code, with a search for lower electronic states, 2 runs (76 to 93 atoms): 122 to 127 s each on 16 vCPUs (AMD EPYC, Intel Xeon).", "optB88-vdW single point on a slab in our DFT code, with a search for lower electronic states, 2 runs (76 to 93 atoms): 31 to 41 s each on 16 vCPUs (AMD EPYC).", "RPBE single point on a slab in our DFT code, with a search for lower electronic states, 2 runs (76 to 93 atoms): 27 to 40 s each on 16 vCPUs (AMD EPYC, Intel Xeon).", "rev-vdW-DF2 relaxation of a held top in our DFT code, with the learned potential PET-MAD choosing the steps (93 atoms): 115 s on 16 vCPUs (Intel Xeon).", "rev-vdW-DF2 force constants of an adsorbate by finite differences in our DFT code, 3 runs (93 atoms): 333 to 411 s each on 16 vCPUs (AMD EPYC)."]}